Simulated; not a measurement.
{"formula": "NbPtTe5", "space_group": "Cmcm", "property": "electric field gradients and quadrupole couplings", "method": {"name": "r²SCAN+rVV10", "program": "dft", "known_error": "These runs use's own PAW data, which differ from the ground state's."}, "notes": ["The gradients are for atoms at rest. Vzz is the tensor's principal value of largest size. A coupling is the size of eQVzz/h, for the isotope's tabulated quadrupole moment Q (Stone, IAEA, INDC(NDS)-0833, 2021). A site's number counts its element's sites in the structure's order.", "Spin–orbit coupling is left out, which can move the gradients at and beside Pt and Te. In our tests it moved some heavy elements' by next to nothing, and Bi's in Bi₂Se₃ by over half.", "We haven't compared a gradient at Pt with measurement, so the known error doesn't cover it."], "caution": "Some of these results are doubtful; see the notes after them.", "values": {"sites": {"Pt": {"Vzz_1e21_V_per_m2": -5.0, "asymmetry": 0.26, "Vzz_axis": "at 40° to its shortest bond (to Te)"}, "Nb": {"Vzz_1e21_V_per_m2": -4.78, "asymmetry": 0.23, "isotope": "93Nb", "quadrupole_coupling_size_MHz": 37.0, "highest_NQR_line_MHz": 6.14}, "Te1": {"Vzz_1e21_V_per_m2": -20.9, "asymmetry": 0.31}, "Te2": {"Vzz_1e21_V_per_m2": 23.2, "asymmetry": 0.26}, "Te3": {"Vzz_1e21_V_per_m2": -30.5, "asymmetry": 0.0}}}, "structure": {"cell": {"a": 3.748, "b": 13.556, "c": 15.494}, "sites": [["Pt", "4a", 0, 0, 0], ["Nb", "4c", 0, 0.4907, 0.25], ["Te", "4c", 0, 0.8332, 0.25], ["Te", "8f", 0, 0.1015, 0.1478], ["Te", "8f", 0, 0.3915, 0.0807]], "relaxed_in": "r²SCAN+rVV10", "starting_structure": "a calculated one, made by putting other elements into a structure from the Materials Project or the Crystallography Open Database and relaxing it with the learned potential PET-OMat"}, "ground_state": {"method": "r²SCAN+rVV10", "program": "dft", "energy_above_hull_meV_per_atom": 0, "magnetic_order": "none"}, "notes_on_the_results": {"notes": ["At Pt, a coarser mesh of k-points changes the gradient by 13%.", "By Löwdin's projections in the DFT code, Pt's d orbitals hold 8.95 electrons, and dxy + dx²−y² − (dxz + dyz)/2 − dz² is +0.04, with z along the axis of Vzz. These counts move charge from anions to cations, so they compare only between sites with like neighbours, and to about 0.03 electron. A positive imbalance makes Vzz more positive, but uneven p orbitals, which aren't counted, often outweigh it.", "The gradient at Pt is what is left of large parts that cancel.", "At Nb, Te1, Te2 and Te3, a coarser mesh of k-points may change the gradient by up to a quarter, or by 0.04 × 10²¹ V/m² where it is small."]}, "run_times": {"this_property": ["r²SCAN+rVV10 single point with electric field gradients (14 atoms, 576 k-points): 1.8 min on 4 vCPUs (Intel Xeon).", "r²SCAN+rVV10 single point with electric field gradients on a coarser k-mesh as a check (14 atoms, 324 k-points): 87 s on 4 vCPUs (Intel Xeon).", "r²SCAN+rVV10 single point (14 atoms, 324 k-points): 36 s on 16 vCPUs (AMD EPYC).", "Together these used 22 vCPU-minutes."]}}